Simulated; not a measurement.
{"material": "amorphous SiO₂/largely crystalline HfO₂ with an oxide layer of 50% Ca and 50% Sm", "family": "dipole layers between amorphous silica and largely crystalline hafnia", "design": {"dopant": "Sm", "codopant": "Ca", "share": 50}, "added_cations_1e14_per_cm2": {"Ca": 3.63, "Sm": 3.63}, "method": "Learned potentials made this structure. NEP89 quenched the two films, and PET-MAD relaxed them, and then, with every mass set to 25 u, melted the middle of the stack at 5000 K, held it at 3200 K for 4.5 ps, cooled it to 1400 K in 9 ps and then to 100 K, and relaxed it. r²SCAN in our DFT code at 500 eV (PAW, Γ point, dipole correction) then relaxed it for up to 12 steps, towards 0.12 eV/Å. Atoms tagged 0 stayed where the potentials put them, and those tagged 2 moved as one body. The undoped stacks' and crystalline oxides' values were calculated beforehand in our DFT code, with the same PAW files. A threshold shift is the vacuum step of a blank, which is the same stack with a layer of HfO₂, less this stack's. The learned potential is poor for open 4f shells, so it melted Y in place of Sm, and only the DFT relaxation tells the two apart. There Sm is trivalent, with its 4f electrons held in the core, so their levels are left out of the gap.", "check_against_measurements": "This method missed its check: for six elements, differences between mean shifts were 0.32 V off, where 0.25 was allowed and predicting no change gives 0.44. That supports a large change's direction, and not its size. The other quantities are unchecked. No measured shift was compared for Ca. No measured shift was compared for Sm.", "limits": "There is no silicon channel, gate metal or fixed charge, and the layer was put at the interface by hand. The potentials have no explicit long-range electrostatics. PET-MAD's energies favour large dipoles more than r²SCAN's do, so it probably exaggerates differences between layers. The slab's free faces can set its gap. The melt's height is fixed by an assumed volume for each oxide, which the added thickness mostly repeats.", "note": "This is one small glass. Its step scatters from glass to glass by 0.6 to 1.2 V, depending on the layer, so only the mean of many is a prediction. A state's shares are as our DFT code divides it among the atoms, and another division would give other shares.", "caution": "Some of these results are doubtful; see the notes after them.", "zero_of_the_shifts": "The blank only adds HfO₂ to HfO₂, which should shift nothing, yet its vacuum step lies 0.26 ± 0.05 V from that of the stack with no layer, for an unknown cause. So the zero of these shifts is unsure by about that much, and those from the blank were mostly more negative than the measured ones.", "threshold_shift_of_all_cells_V": {"mean": -0.645, "standard_error": 0.078, "cells": 128, "mean_from_the_stack_with_no_layer": -0.38}, "r2SCAN": {"vacuum_step_hafnia_less_silica_eV": -1.44, "slab_gap_eV": 3.511, "highest_filled_state_shares": {"O": 0.96, "Si": 0.03, "Hf": 0.0, "Ca": 0.0, "Sm": 0.01}, "lowest_empty_state_shares": {"O": 0.42, "Si": 0.0, "Hf": 0.54, "Ca": 0.01, "Sm": 0.03}, "threshold_shift_V": -0.385, "largest_force_left_eV_per_angstrom": 0.24, "dopants": {"Ca": {"effective_coordination_number": 4.74, "oxygen_bond_angstrom": 2.324, "share_of_its_oxygens_on_Si": 0.65, "share_of_its_oxygens_on_Hf": 0.55}, "Sm": {"effective_coordination_number": 5.08, "oxygen_bond_angstrom": 2.332, "share_of_its_oxygens_on_Si": 0.52, "share_of_its_oxygens_on_Hf": 0.48}}, "Si_O_Si_bridges": 41, "oxygens_on_one_Si": 14, "O_O_bonds": 0}, "structure_from_the_learned_potentials": {"cell_angstrom": [10.5, 10.5, 29.0], "elements": "O Si O O O O O O Si Si O O O Si O O O Si O O Si O O O Si Si O Si Si Si Si O O O O O O Si Si O Si O Si O O O O O Si Si O O O Si O O O Si O O Si O Si O O Si Si O O O O O Hf O O O Hf O O O O O O O O O Hf O Hf O O O O O O O Hf O O O O O Hf O Hf O O O Hf O Hf Hf Hf O O O Hf O Hf Hf O O O Hf Hf O Hf O Hf O O Hf O O O Hf O Hf Hf Hf O Hf O O O O Ca Ca O O Sm Ca O Sm O O Ca O O O Sm Sm", "tags": "110000110001111101010001101100011000100010010101110001001001010101101000212111222211222212122122111221111212222212121111211221222122111112122111111111111111111111", "positions_angstrom": [[1.114, 5.731, 10.306], [0.756, 1.324, 9.352], [7.84, 9.416, 5.686], [8.157, 5.403, 7.475], [1.144, 0.239, 5.932], [3.814, 4.537, 5.673], [6.823, 8.719, 10.301], [6.404, 0.775, 9.828], [5.002, 1.686, 6.208], [2.759, 5.348, 6.636], [5.724, 2.92, 5.462], [5.123, 2.966, 10.122], [4.269, 9.387, 9.831], [5.085, 0.407, 13.042], [0.479, 2.78, 10.03], [5.595, 7.232, 12.183], [7.448, 3.324, 8.983], [0.276, 4.372, 10.574], [1.737, 1.59, 8.054], [3.261, 6.418, 11.88], [8.158, 5.497, 5.847], [0.932, 2.723, 5.734], [3.029, 6.828, 6.054], [9.294, 4.83, 9.904], [7.594, 6.825, 14.133], [9.995, 9.21, 8.738], [10.252, 8.476, 10.135], [2.009, 0.087, 12.074], [6.322, 9.556, 6.252], [4.019, 7.942, 6.67], [8.679, 4.283, 8.525], [5.185, 5.818, 10.038], [0.097, 4.269, 12.187], [1.177, 5.092, 6.534], [6.14, 9.698, 7.87], [0.122, 8.522, 5.689], [5.445, 1.983, 12.67], [4.744, 5.787, 8.532], [5.435, 4.437, 5.916], [9.903, 0.354, 8.787], [4.809, 5.969, 11.595], [5.652, 0.36, 5.591], [0.051, 3.935, 6.312], [3.053, 4.822, 14.009], [9.838, 3.474, 7.707], [3.31, 4.594, 17.913], [8.956, 8.503, 7.725], [3.379, 7.461, 14.388], [2.71, 6.282, 13.465], [6.189, 2.245, 9.142], [4.578, 7.365, 8.106], [5.369, 8.294, 5.838], [9.338, 4.465, 5.358], [6.673, 8.406, 11.88], [8.583, 6.984, 5.447], [2.973, 9.179, 6.579], [1.626, 0.379, 10.422], [1.333, 9.26, 6.536], [5.412, 1.902, 7.753], [3.058, 2.898, 11.849], [9.041, 8.372, 6.104], [6.184, 9.801, 12.54], [1.845, 1.586, 6.435], [9.016, 6.763, 14.961], [5.596, 4.886, 7.479], [4.606, 3.01, 11.646], [5.8, 9.761, 9.468], [3.397, 1.702, 6.025], [7.964, 7.663, 12.654], [3.217, 5.222, 8.218], [0.969, 8.95, 8.093], [6.674, 5.241, 5.218], [6.453, 7.809, 23.356], [1.004, 3.342, 15.594], [10.41, 6.07, 23.729], [10.308, 9.19, 15.227], [1.476, 8.133, 15.158], [9.292, 2.628, 20.174], [2.352, 9.566, 23.776], [5.156, 9.558, 23.726], [2.67, 4.311, 21.952], [10.451, 4.322, 21.766], [0.96, 5.948, 19.305], [1.582, 8.336, 18.889], [2.352, 6.061, 23.77], [7.926, 0.812, 21.965], [6.452, 0.81, 23.352], [7.598, 9.563, 23.782], [7.394, 3.259, 18.066], [10.457, 0.813, 21.769], [6.928, 2.827, 16.192], [10.402, 2.574, 23.72], [2.676, 0.811, 21.961], [1.381, 6.692, 16.543], [5.207, 7.803, 21.767], [7.929, 7.816, 21.971], [10.264, 7.732, 19.6], [1.736, 8.973, 12.095], [4.011, 9.614, 20.024], [5.199, 4.308, 21.76], [2.346, 2.566, 23.771], [9.533, 9.6, 20.129], [5.309, 0.833, 19.578], [7.218, 1.468, 19.056], [5.494, 1.407, 16.311], [10.459, 7.827, 21.776], [2.639, 9.394, 16.182], [7.923, 4.317, 21.959], [3.79, 6.06, 22.243], [7.593, 2.563, 23.771], [9.041, 6.066, 22.255], [1.202, 4.315, 23.349], [0.357, 1.306, 19.625], [5.205, 0.805, 21.764], [1.1, 3.112, 19.086], [5.155, 6.054, 23.721], [2.554, 6.437, 18.204], [7.507, 10.124, 16.711], [10.144, 4.408, 19.602], [8.645, 8.613, 16.003], [5.151, 2.561, 23.718], [6.895, 8.018, 15.031], [4.77, 0.058, 17.678], [1.208, 7.816, 23.359], [1.203, 0.815, 23.354], [3.92, 6.074, 20.022], [3.792, 9.562, 22.248], [7.598, 6.059, 23.78], [9.036, 2.566, 22.246], [5.24, 2.545, 18.168], [10.408, 9.574, 23.74], [3.786, 2.562, 22.241], [4.012, 2.403, 20.217], [9.131, 4.288, 17.853], [4.116, 7.74, 17.835], [2.933, 9.628, 18.148], [6.411, 4.78, 18.916], [6.448, 4.31, 23.348], [8.226, 10.227, 18.597], [9.045, 9.566, 22.26], [2.677, 7.814, 21.964], [4.611, 4.176, 19.451], [9.756, 0.915, 18.12], [9.092, 6.159, 20.156], [1.131, 6.692, 13.624], [6.847, 5.459, 14.115], [10.186, 6.93, 11.787], [4.813, 8.636, 15.608], [1.211, 1.014, 13.064], [3.636, 0.134, 12.414], [1.529, 3.128, 13.394], [10.203, 5.071, 15.912], [9.05, 8.219, 17.95], [2.3, 2.729, 17.11], [4.006, 2.462, 15.712], [6.614, 9.581, 19.642], [5.21, 4.107, 14.524], [2.004, 0.815, 18.48], [5.143, 4.504, 12.204], [5.213, 0.228, 14.659], [2.254, 8.335, 10.14], [5.446, 7.795, 19.608]]}, "structure_after_r2SCAN": {"cell_angstrom": [10.5, 10.5, 29.0], "elements": "O Si O O O O O O Si Si O O O Si O O O Si O O Si O O O Si Si O Si Si Si Si O O O O O O Si Si O Si O Si O O O O O Si Si O O O Si O O O Si O O Si O Si O O Si Si O O O O O Hf O O O Hf O O O O O O O O O Hf O Hf O O O O O O O Hf O O O O O Hf O Hf O O O Hf O Hf Hf Hf O O O Hf O Hf Hf O O O Hf Hf O Hf O Hf O O Hf O O O Hf O Hf Hf Hf O Hf O O O O Ca Ca O O Sm Ca O Sm O O Ca O O O Sm Sm", "tags": "110000110001111101010001101100011000100010010101110001001001010101101000212111222211222212122122111221111212222212121111211221222122111112122111111111111111111111", "positions_angstrom": [[1.123, 5.766, 10.213], [0.723, 1.357, 9.328], [7.84, 9.416, 5.686], [8.157, 5.403, 7.475], [1.144, 0.239, 5.932], [3.814, 4.537, 5.673], [6.79, 8.836, 10.26], [6.308, 0.858, 9.844], [5.002, 1.686, 6.208], [2.759, 5.348, 6.636], [5.724, 2.92, 5.462], [5.096, 3.172, 10.03], [4.224, 9.446, 9.797], [5.038, 0.67, 12.88], [0.459, 2.815, 10.001], [5.536, 7.43, 12.166], [7.448, 3.324, 8.983], [0.303, 4.408, 10.515], [1.737, 1.59, 8.054], [3.204, 6.685, 11.774], [8.158, 5.497, 5.847], [0.932, 2.723, 5.734], [3.029, 6.828, 6.054], [9.295, 4.877, 9.88], [7.519, 7.186, 14.094], [9.995, 9.21, 8.738], [10.243, 8.495, 10.152], [1.97, 0.356, 12.088], [6.322, 9.556, 6.252], [4.019, 7.942, 6.67], [8.679, 4.283, 8.525], [5.2, 5.937, 10.031], [0.041, 4.409, 12.116], [1.177, 5.092, 6.534], [6.14, 9.698, 7.87], [0.122, 8.522, 5.689], [5.47, 2.19, 12.472], [4.744, 5.787, 8.532], [5.435, 4.437, 5.916], [9.903, 0.354, 8.787], [4.756, 6.178, 11.552], [5.652, 0.36, 5.591], [0.051, 3.935, 6.312], [3.034, 5.267, 13.982], [9.838, 3.474, 7.707], [2.942, 5.286, 17.646], [8.956, 8.503, 7.725], [3.211, 7.914, 14.183], [2.585, 6.658, 13.377], [6.144, 2.319, 9.136], [4.578, 7.365, 8.106], [5.369, 8.294, 5.838], [9.338, 4.465, 5.358], [6.6, 8.614, 11.836], [8.583, 6.984, 5.447], [2.973, 9.179, 6.579], [1.551, 0.448, 10.452], [1.333, 9.26, 6.536], [5.412, 1.902, 7.753], [3.04, 3.159, 11.771], [9.041, 8.372, 6.104], [6.119, 10.015, 12.475], [1.845, 1.586, 6.435], [8.915, 7.375, 14.925], [5.596, 4.886, 7.479], [4.586, 3.249, 11.563], [5.742, 9.845, 9.436], [3.397, 1.702, 6.025], [7.905, 7.933, 12.592], [3.217, 5.222, 8.218], [0.969, 8.95, 8.093], [6.674, 5.241, 5.218], [5.935, 8.526, 23.038], [0.825, 3.862, 15.575], [9.892, 6.787, 23.411], [10.026, 9.827, 14.924], [1.231, 8.838, 14.595], [8.677, 3.368, 19.825], [1.834, 10.283, 23.458], [4.638, 10.275, 23.407], [2.152, 5.028, 21.634], [9.933, 5.039, 21.448], [0.439, 6.595, 18.767], [1.194, 8.928, 18.631], [1.834, 6.777, 23.452], [7.408, 1.529, 21.647], [5.934, 1.526, 23.034], [7.08, 10.28, 23.464], [7.013, 3.907, 17.894], [9.939, 1.53, 21.451], [6.636, 3.377, 16.022], [9.884, 3.29, 23.402], [2.158, 1.528, 21.643], [1.152, 7.38, 16.114], [4.689, 8.52, 21.449], [7.411, 8.533, 21.653], [9.855, 8.412, 19.289], [1.613, 9.279, 12.378], [3.504, 10.352, 19.737], [4.681, 5.025, 21.441], [1.828, 3.282, 23.453], [9.074, 10.317, 19.798], [4.799, 1.492, 19.323], [6.696, 2.06, 18.751], [5.282, 1.89, 16.055], [9.941, 8.544, 21.458], [2.322, 9.954, 15.843], [7.405, 5.034, 21.641], [3.272, 6.777, 21.924], [7.075, 3.279, 23.453], [8.523, 6.783, 21.937], [0.684, 5.032, 23.031], [-0.208, 1.946, 19.294], [4.687, 1.522, 21.446], [0.642, 3.714, 18.906], [4.637, 6.771, 23.403], [2.134, 7.111, 17.805], [7.031, 10.695, 16.384], [9.704, 5.087, 19.289], [8.375, 9.259, 15.706], [4.633, 3.278, 23.4], [6.652, 8.337, 14.89], [4.218, 0.844, 17.423], [0.69, 8.533, 23.041], [0.685, 1.532, 23.036], [3.448, 6.753, 19.759], [3.274, 10.278, 21.93], [7.08, 6.776, 23.462], [8.518, 3.283, 21.928], [4.832, 3.295, 17.899], [9.89, 10.291, 23.422], [3.268, 3.279, 21.923], [3.478, 3.104, 19.879], [8.697, 4.966, 17.566], [3.779, 8.393, 17.578], [2.515, 10.217, 17.852], [5.997, 5.544, 18.666], [5.93, 5.027, 23.029], [7.724, 10.857, 18.283], [8.527, 10.283, 21.942], [2.159, 8.531, 21.646], [4.2, 4.88, 19.19], [9.136, 1.678, 17.795], [8.645, 6.872, 19.85], [0.986, 6.968, 13.369], [6.998, 5.727, 14.064], [9.905, 6.778, 11.63], [4.551, 9.086, 15.439], [1.228, 1.282, 13.111], [3.607, 0.363, 12.223], [1.555, 3.441, 13.468], [10.047, 5.62, 15.754], [8.681, 8.919, 17.655], [2.206, 3.199, 17.04], [3.811, 2.911, 15.33], [6.116, 10.218, 19.331], [5.157, 4.646, 14.525], [1.388, 1.294, 18.221], [5.095, 4.729, 12.192], [5.04, 0.6, 14.496], [2.192, 8.367, 10.269], [5.246, 8.198, 19.301]]}, "notes_on_the_results": {"known_limit": "Where our DFT code holds a lanthanide's 4f shell in the core, it uses pslibrary's PAW files with an added f projector. That projector was set by agreement with VASP, so a repeat in VASP isn't wholly independent. "}, "run_times": ["melt and quench of 2 cells with the learned potential PET-MAD, 64 runs (162 atoms): 2,143 to 5,808 s each on 4 vCPUs (AMD EPYC, Intel Xeon).", "r²SCAN relaxation in our DFT code, 128 runs (162 atoms): 126 to 911 s each on 16 vCPUs (AMD EPYC, Intel Xeon).", "HSE06 single point in our DFT code, 4 runs (162 atoms): 661 to 1,191 s each on 16 vCPUs (AMD EPYC, Intel Xeon)."]}